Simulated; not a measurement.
{"formula": "MgZnTe2", "space_group": "Pna2_1", "property": "band gap under pressure", "method": {"name": "r²SCAN+rVV10, from cells of slightly less and more volume with the shape and atoms relaxed, at 0 K", "program": "dft", "known_error": "In our tests of r²SCAN on nine mostly stiff crystals without moments, the gap's dE/d ln V was on average 1.0 eV from the measured one and its dE/dP 7 meV per GPa, though a soft crystal's error per GPa can be many times that."}, "notes": ["The slopes leave out spin–orbit coupling, which can change them.", "The remaining notes are on the crystal's structure and ground state.", "The gap in r²SCAN+rVV10 is typically 20 to 30% too narrow, by our tests.", "With spin–orbit coupling a gap in r²SCAN+rVV10 is usually too narrow, so it needn't be nearer the real one than the gap without."], "values": {"gap_slope_with_pressure_meV_per_GPa": 111, "gap_slope_with_log_volume_eV": -4.96, "least_direct_gap_slope_with_log_volume_eV": -4.96, "hydrostatic_bulk_modulus_GPa": 44.6}, "structure": {"cell": {"a": 7.643, "b": 8.867, "c": 7.255}, "sites": [["Mg", "4a", 0.0863, 0.1233, 0], ["Zn", "4a", 0.0795, 0.6258, 0.0014], ["Te", "4a", 0.0734, 0.6169, 0.3659], ["Te", "4a", 0.0925, 0.1337, 0.3842]], "relaxed_in": "r²SCAN+rVV10", "starting_structure": "a calculated one from the Alexandria database"}, "ground_state": {"method": "r²SCAN+rVV10", "program": "dft", "energy_above_hull_meV_per_atom": 17, "band_gap_eV": 2.49, "band_gap_with_spin_orbit_eV": 2.24, "magnetic_order": "none"}, "notes_on_the_results": {"notes": ["With 2% less and more volume (steps of 0.02 in ln V), and the shape and atoms relaxed, the pressure changes by +0.93 and −0.85 GPa, which is a bulk modulus of 44.6 GPa. Each 1% of volume changes a by 0.34%, b by 0.34% and c by 0.31%.", "The r²SCAN+rVV10 gap changes by +101 meV when squeezed and by −98 meV when stretched, so dE/d ln V is −4.96 eV and dE/dP is 111.2 meV per GPa.", "The gap stays direct, so the least direct gap has nearly the same slope."]}, "run_times": {"this_property": ["r²SCAN+rVV10 relaxation in a fixed cell, 6 runs (16 atoms, 96 k-points): from 16 s (3 steps) to 36 s (1 step) on 16 vCPUs, summing to 2.5 min.", "r²SCAN+rVV10 single point with band energies, 3 runs (16 atoms, 24 k-points): from 9 s (bands at 33 k-points) to 14 s (bands at 30 k-points) on 16 vCPUs (AMD EPYC), summing to 33 s.", "Together these used 49 vCPU-minutes."]}}